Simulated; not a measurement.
{"formula": "Y2AuZn3Al4", "space_group": "P-4m2", "property": "electric field gradients and quadrupole couplings", "method": {"name": "r²SCAN", "program": "dft", "known_error": "These runs use's own PAW data, which differ from the ground state's."}, "notes": ["The gradients are for atoms at rest. Vzz is the tensor's principal value of largest size. A coupling is the size of eQVzz/h, for the isotope's tabulated quadrupole moment Q (Stone, IAEA, INDC(NDS)-0833, 2021). A site's number counts its element's sites in the structure's order.", "Spin–orbit coupling is left out, which can move the gradients at and beside Au. In our tests it moved some heavy elements' by next to nothing, and Bi's in Bi₂Se₃ by over half."], "structure": {"cell": {"a": 4.152, "c": 10.75}, "sites": [["Y", "2g", 0, 0.5, 0.2511], ["Au", "1a", 0, 0, 0], ["Zn", "1b", 0.5, 0.5, 0], ["Zn", "2g", 0, 0.5, 0.6396], ["Al", "1c", 0.5, 0.5, 0.5], ["Al", "1d", 0, 0, 0.5], ["Al", "2g", 0, 0.5, 0.8647]], "relaxed_in": "r²SCAN", "starting_structure": "a calculated one from the Alexandria database"}, "values": {"sites": {"Y": {"Vzz_1e21_V_per_m2": 3.3, "asymmetry": 0.07}, "Au": {"Vzz_1e21_V_per_m2": -12.9, "asymmetry": 0.0, "Vzz_axis": "along c", "isotope": "197Au", "quadrupole_coupling_size_MHz": 171, "highest_NQR_line_MHz": 85.5}, "Zn1": {"Vzz_1e21_V_per_m2": -2.75, "asymmetry": 0.0, "isotope": "67Zn", "quadrupole_coupling_size_MHz": 8.12, "highest_NQR_line_MHz": 2.43}, "Zn2": {"Vzz_1e21_V_per_m2": -0.23, "asymmetry": 0.2, "isotope": "67Zn", "quadrupole_coupling_size_MHz": 0.675, "highest_NQR_line_MHz": 0.201}, "Al1": {"Vzz_1e21_V_per_m2": -1.4, "asymmetry": 0.0, "isotope": "27Al", "quadrupole_coupling_size_MHz": 4.96, "highest_NQR_line_MHz": 1.49}, "Al2": {"Vzz_1e21_V_per_m2": -1.32, "asymmetry": 0.0, "isotope": "27Al", "quadrupole_coupling_size_MHz": 4.67, "highest_NQR_line_MHz": 1.4}, "Al3": {"Vzz_1e21_V_per_m2": 0.42, "asymmetry": 0.27, "isotope": "27Al", "quadrupole_coupling_size_MHz": 1.49, "highest_NQR_line_MHz": 0.442}}}, "ground_state": {"method": "r²SCAN", "program": "dft", "energy_above_hull_meV_per_atom": 38, "magnetic_order": "none"}, "notes_on_the_results": {"notes": ["By Löwdin's projections in the DFT code, Au's d orbitals hold 9.59 electrons, and dxy + dx²−y² − (dxz + dyz)/2 − dz² is +0.03, with z along the axis of Vzz. These counts move charge from anions to cations, so they compare only between sites with like neighbours, and to about 0.03 electron. A positive imbalance makes Vzz more positive, but uneven p orbitals, which aren't counted, often outweigh it.", "The gradient at Au is less sure than the known error says. Those of linear gold(I) were 11 to 38% too small, and those of square-planar gold(III) up to 1.9 mm/s off, most of all where the measured one is near zero.", "At Y, Zn1, Zn2, Al1, Al2 and Al3, a coarser mesh of k-points may change the gradient by up to a quarter, or by 0.04 × 10²¹ V/m² where it is small."]}, "run_times": {"this_property": ["r²SCAN single point with electric field gradients (10 atoms, 2,250 k-points): 2.5 min on 4 vCPUs (Intel Xeon).", "r²SCAN single point with electric field gradients on a coarser k-mesh as a check (10 atoms, 968 k-points): 35 s on 4 vCPUs (Intel Xeon).", "r²SCAN single point (10 atoms, 486 k-points): 28 s on 4 vCPUs (AMD EPYC).", "Together these used 14 vCPU-minutes."]}}